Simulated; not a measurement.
{"formula": "Sr2ScSbO6", "space_group": "P2_1/c", "property": "point defect", "of": {"defect": "F on O's site", "site": ["O", "4e", 0.2001, 0.0074, 0.2568]}, "method": {"name": "HSE06 supercell at one k-point, with the atoms held where r²SCAN left them after a search in PBEsol, and corrected for its size", "program": "VASP 6.6.1, with our DFT code for the band gap and the permittivities, and pydefect 0.10.1 for the correction"}, "notes": ["VASP then ran HSE06 on three of the defect's structures and on the perfect cell, with the atoms held. Those are the states that were stable in r²SCAN or might become so, and the hybrid hasn't tested any other charge. The valence-band top is the perfect cell's highest level, moved by r²SCAN's step from its k-point to the true top, and the gap of 5.7 eV is HSE06's by our DFT code. These values leave out spin–orbit coupling, which hardly changes the ground state's gap.", "Only the nearest neighbours are listed, so longer bonds may be left out.", "The remaining notes are on the crystal's structure and ground state.", "The gap in r²SCAN is typically 20 to 30% too narrow, by our tests."], "caution": "Some of these results are doubtful; see the notes after them.", "structure": {"cell": {"a": 5.7, "b": 5.689, "c": 9.848, "beta": 125.3}, "sites": [["Sr", "4e", 0.254, 0.0167, 0.7503], ["Sc", "2a", 0, 0, 0], ["Sb", "2d", 0.5, 0, 0.5], ["O", "4e", 0.2001, 0.0074, 0.2568], ["O", "4e", 0.2641, 0.7212, 0.0296], ["O", "4e", 0.3098, 0.2333, 0.0297]], "relaxed_in": "r²SCAN", "starting_structure": "a calculated one from the Materials Project"}, "values": {"host_band_gap_eV": 5.71, "stable_charges": [1, -1], "transition_levels": [{"charges": "+1/-1", "above_valence_band_eV": 4.21, "below_conduction_band_eV": 1.49}]}, "ground_state": {"method": "r²SCAN", "program": "our DFT code", "energy_above_hull_meV_per_atom": 0, "magnetic_order": "none"}, "notes_on_the_results": {"notes": ["Charges from +1 to −1 were calculated, in a supercell of 80 atoms whose images lie 11.4 Å apart. There, at one mean-value k-point, away from Γ, VASP relaxed 13 defect structures with PBEsol, and then, with r²SCAN, the best at each charge that the defect held. A relaxation stops, often at its first step in the second functional, once it is predicted to gain under 4 meV more in the first or 8 meV in the second, and that gain is counted. One that runs out of steps may have up to 50 meV left. The size correction (after Kumagai and Oba) uses a static permittivity of 18 to 21 by axis. Of three sites it is on the one that is lowest at a charge of +1, by 0.00 and 0.01 eV in PBEsol. Its other charges were started only there, and on another site its levels may differ.", "As the Fermi level rises through the gap, the defect's charge goes from +1 to −1. (+1/−1) lies 4.21 eV above the valence-band top and 1.49 eV below the conduction-band bottom. It takes more than one electron at once (negative U), and there the charge 0 lies 0.31 eV higher.", "Counting from the valence-band top, the study from r²SCAN's energies, in the same gap, has (+1/−1) at 4.23 eV.", "At a charge of +1, it has 1 Sb at 2.14 Å, 1 Sc at 2.19 Å and 3 Sr at 2.58 to 3.08 Å, where O had 1 Sb at 1.98 Å, 1 Sc at 2.09 Å and 3 Sr at 2.55 to 3.00 Å. At a charge of −1, it has 1 Sc at 2.00 Å and 2 Sr at 2.36 to 2.51 Å, where O had 1 Sb at 1.98 Å, 1 Sc at 2.09 Å and 2 Sr at 2.55 to 2.73 Å (of which 1 Sb is now 2.55 Å away), and lies 0.7 Å off the site.", "HSE06 often makes so wide a gap too narrow, by a few tenths of an eV or, in the widest, by over 2 eV, so levels may lie further from one edge or both than is given, and one just inside the true gap may be missed."], "on_the_method": {"known_error": "Twenty donors' levels were 0.13 eV from measured ones on average, but the eight deeper than 0.1 eV were 0.3 off and the worst 1.2."}}, "run_times": {"this_property": ["Our DFT code, r²SCAN single point (20 atoms, 36 k-points): 11 s on 4 vCPUs (Intel Xeon 6975P-C).", "Our DFT code, HSE06 single point with band energies (20 atoms, 24 k-points, bands at 3 k-points): 95 s on 16 vCPUs (Intel Xeon).", "Our DFT code, r²SCAN single point with band energies (20 atoms, 80 k-points, bands at 4 k-points): 30 s on 4 vCPUs (Intel Xeon).", "Our DFT code, r²SCAN DFPT Γ-point phonons, permittivity and Born charges with their ground state (20 atoms, 36 k-points, further k-points of its own for the field's response): 43 s on 16 vCPUs (AMD EPYC).", "pydefect, finite-size charge corrections, 14 runs: 2 to 3 s each on 4 vCPUs, summing to 30 s.", "Its runs, timed or not, include those on the perfect crystal, and the semilocal search for the defect's structures."]}}